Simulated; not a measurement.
{"formula": "PdGeSbO6", "space_group": "C2/c", "property": "orbital make-up of the electronic states", "method": {"name": "r²SCAN, with Löwdin's projections of the states", "program": "our DFT code", "known_error": "In our tests on 61 crystals, our DFT code and VASP agreed within 0.05 eV on a centre and 1 point on a share nine times in ten, but another choice of orbitals often changes a share by 10 to 60% of itself, and typically moves a centre by 0.1 eV, or by 0.3 for an early metal's d and 0.7 for a metal's p."}, "notes": ["Our DFT code projects the states on free atoms' orbitals, made orthogonal by Löwdin's method, and our own script averages over energy, so counts and shares are approximate.", "A shell's centre is the mean energy of the middle 80% of its filled states, over all its element's atoms, and its marks are the means around their 10% and 90% points. Its count includes its share of the bonds, so a formally empty shell has one too.", "What a shell has below the lowest energy that is counted, as in the 2s bands of N, O and F, is left out, so its count can be short.", "Energies are from the valence-band top, and states are counted down to −12 eV, or −17 for Ge 4s and Sb 5s. A shell may have gaps between its marks, so its centre is a mean and needn't be a level. Weight in a distant band can pull a mark far out, and the centre too.", "The shares of the highest filled and the lowest empty state are means over any states that are degenerate with them. Those within 0.3 eV can differ, since a flatter band nearby can outweigh that state.", "The rest of the states lies in shells that aren't named, such as most elements' outer s, or in no orbital, as between the atoms. Most metals' empty p shells aren't projected on, so their neighbours' counts and shares take in part of that weight.", "These states are calculated without spin–orbit coupling, which would split Sb 5p.", "The remaining notes are on the crystal's structure and ground state.", "r²SCAN can choose the wrong magnetic order, or give one to a crystal that really has none."], "caution": "The crystal's structure or ground state is in some doubt; see the notes after the results.", "structure": {"cell": {"a": 5.018, "b": 8.853, "c": 8.819, "beta": 91.29}, "sites": [["Pd", "4a", 0, 0, 0], ["Ge", "4e", 0, 0.3466, 0.25], ["Sb", "4e", 0, 0.6796, 0.25], ["O", "8f", 0.15, 0.4948, 0.8675], ["O", "8f", 0.1734, 0.1969, 0.3642], ["O", "8f", 0.1867, 0.1601, 0.8713]], "relaxed_in": "r²SCAN", "starting_structure": "a calculated one from the Alexandria database"}, "values": {"filled_shells": {"Pd 4d": {"electrons_per_atom": 8.1, "centre_eV": -3.14, "lower_mark_eV": -6.0, "upper_mark_eV": -1.0}, "Ge 4s": {"electrons_per_atom": 0.6, "centre_eV": -8.62, "lower_mark_eV": -9.7, "upper_mark_eV": -6.1}, "Ge 4p": {"electrons_per_atom": 0.9, "centre_eV": -5.53, "lower_mark_eV": -6.9, "upper_mark_eV": -3.1}, "Sb 5s": {"electrons_per_atom": 0.7, "centre_eV": -9.01, "lower_mark_eV": -9.7, "upper_mark_eV": -6.0}, "Sb 5p": {"electrons_per_atom": 1.0, "centre_eV": -5.57, "lower_mark_eV": -7.0, "upper_mark_eV": -2.9}, "O 2p": {"electrons_per_atom": 5.0, "centre_eV": -3.7, "lower_mark_eV": -7.2, "upper_mark_eV": -1.2}}, "shares_within_0.3_eV_of_the_valence_band_top_percent": {"O 2p": 53, "Pd 4d": 40, "the rest": 7}, "shares_within_0.3_eV_of_the_conduction_band_bottom_percent": {"Pd 4d": 47, "O 2p": 41, "Sb 5p": 1, "Ge 4p": 1, "Sb 5s": 1, "the rest": 10}, "shares_of_the_highest_filled_state_percent": {"O 2p": 54, "Pd 4d": 39, "the rest": 6}, "shares_of_the_lowest_empty_state_percent": {"Pd 4d": 47, "O 2p": 38, "Sb 5p": 1, "Ge 4s": 1, "Ge 4p": 1, "Sb 5s": 1, "the rest": 11}, "other_spins_edge_below_the_valence_band_top_eV": 0.4, "other_spins_edge_above_the_conduction_band_bottom_eV": 0.25, "top_and_bottom_have_opposite_spins": false}, "ground_state": {"method": "r²SCAN", "program": "our DFT code", "energy_above_hull_meV_per_atom": 78, "magnetic_order": "ferromagnetic", "kind_of_order_is_decided_in_this_method": false}, "notes_on_the_results": {"notes": ["The remaining notes are on the crystal's structure and ground state.", "The crystal's relaxation began in space group P-31c with 18 atoms in the primitive cell, and didn't keep that symmetry.", "The magnetic order is undecided, since the lowest states are too close to rank with confidence.", "The gap depends on the order: in r²SCAN and on the same k-points, another state, with opposed spins and no net moment, has a gap that is 0.30 eV wider.", "Without a U, the gap in r²SCAN of a compound with moments on an open d shell can be several times too narrow."]}, "run_times": {"this_property": ["Our DFT code, r²SCAN single point with density of states (36 atoms, 96 k-points, 588-point k-mesh for the density of states, spin-polarised): 3.4 min on 16 vCPUs (AMD EPYC)."]}}